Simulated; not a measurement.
{"solid": "Hf5Al3", "about": "A crystal that was calculated as a possible film or rival in conductors' atomic layer deposition. It may be unstable, or no solid at these temperatures. It was relaxed from a database's structure, with no shaking. No other forms were searched, so this needn't be the lowest or the usual one.", "method": "Plane-wave PAW DFT, with no Hubbard U or spin–orbit coupling. rev-vdW-DF2 made the structures, and the other functionals are single points on those. Each energy had a search for lower electronic states, and is extrapolated to no smearing. optB88-vdW is close kin to rev-vdW-DF2, so their agreement shows little, and RPBE has no dispersion, which leaves layered and molecular crystals strained or unbound. Every functional's thermal terms come from rev-vdW-DF2's harmonic phonons (by phonopy), at a fixed volume, with no electronic, magnetic or configurational entropy. Melting, sublimation and other changes of phase are ignored.", "lab_check": "Against 26 measured enthalpies of formation of silicides and aluminides, the mean absolute error was 0.032 eV an atom (5.9% of the mean size) in rev-vdW-DF2, 0.046 (8.6%) in r²SCAN+rVV10, 0.049 (9.1%) in optB88-vdW and 0.026 (4.8%) in RPBE. In rev-vdW-DF2, 226 differences between them of over 0.1 eV an atom (0.29 on average) were 15% off, and 100% had the right sign. So rev-vdW-DF2 met our pass mark (0.07 eV an atom and 15%, with differences under 50% off and 85% right in sign). Other solids weren't checked.", "formation_in_eV_an_atom": {"from": "solid Hf and solid Al", "static_energy": {"rev-vdW-DF2": -0.284, "r²SCAN+rVV10": -0.339, "optB88-vdW": -0.285, "RPBE": -0.299}, "agreement_on_that": "The methods agree on the sign, and range over 0.06 eV an atom, or 18% of their mean.", "enthalpy_at_298_K": {"rev-vdW-DF2": -0.283, "r²SCAN+rVV10": -0.338, "optB88-vdW": -0.284, "RPBE": -0.297}, "free_energy_at_200_°C": {"rev-vdW-DF2": -0.279, "r²SCAN+rVV10": -0.334, "optB88-vdW": -0.28, "RPBE": -0.294}, "free_energy_at_300_°C": {"rev-vdW-DF2": -0.278, "r²SCAN+rVV10": -0.333, "optB88-vdW": -0.279, "RPBE": -0.293}, "free_energy_at_400_°C": {"rev-vdW-DF2": -0.277, "r²SCAN+rVV10": -0.332, "optB88-vdW": -0.278, "RPBE": -0.292}}, "in_rev-vdW-DF2": {"space_group": "P6_3/mcm (193)", "volume_in_Å³_an_atom": 20.0, "shortest_distances_in_Å": {"Al–Al": 3.281, "Al–Hf": 2.796, "Hf–Hf": 2.824}, "structure": {"cell": {"a_Å": 8.088, "b_Å": 8.088, "c_Å": 5.647, "alpha": 90.0, "beta": 90.0, "gamma": 120.0}, "fractional_positions": "Hf 0.0000 0.7634 0.2500; Hf 0.0000 0.2366 0.7500; Hf 0.7634 0.7634 0.7500; Hf 0.7634 0.0000 0.2500; Hf 0.2366 0.2366 0.2500; Hf 0.2366 0.0000 0.7500; Hf 0.3333 0.6667 0.0000; Hf 0.6667 0.3333 0.5000; Hf 0.6667 0.3333 0.0000; Hf 0.3333 0.6667 0.5000; Al 0.3967 0.0000 0.2500; Al 0.3967 0.3967 0.7500; Al 0.0000 0.6033 0.7500; Al 0.0000 0.3967 0.2500; Al 0.6033 0.6033 0.2500; Al 0.6033 0.0000 0.7500"}, "phonons": {"atoms_in_the_supercell": 32, "highest_in_cm⁻¹_with_no_LO–TO_splitting": 347, "zero_point_energy_in_eV_an_atom": 0.03, "entropy_at_298_K_in_J/K_a_mole_of_formula_units": 298.5}}, "moments_in_μB": {"r²SCAN+rVV10": {"largest_on_an_atom": 0.2, "net_a_formula_unit": 0.69}}, "doubts": ["Only collinear magnetic orders that fit this cell were searched.", "Some of these results are doubtful; see the notes after them."], "notes_on_the_results": {"doubts": ["2.2% of its modes are imaginary, down to 51i cm⁻¹, so either this structure would distort or the supercell or its k-mesh is too small. They count as 50 cm⁻¹, which makes its entropy doubtful."]}, "run_times": ["rev-vdW-DF2 relaxation of a crystal (16 atoms): 20 s on 16 vCPUs (AMD EPYC).", "rev-vdW-DF2 single point, with a search for lower electronic states (16 atoms): 41 s on 16 vCPUs (Intel Xeon).", "r²SCAN+rVV10 single point, with a search for lower electronic states (16 atoms): 213 s on 16 vCPUs (Intel Xeon).", "optB88-vdW single point, with a search for lower electronic states (16 atoms): 43 s on 16 vCPUs (Intel Xeon).", "RPBE single point, with a search for lower electronic states (16 atoms): 39 s on 16 vCPUs (AMD EPYC).", "rev-vdW-DF2 forces for phonopy's finite displacements, in the DFT code (32 atoms): 46 s on 16 vCPUs (AMD EPYC)."]}